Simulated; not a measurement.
{"formula": "Ba2BiInSe5", "space_group": "Cmc2_1", "property": "vacancy", "of": {"defect": "Se vacancy", "site": ["Se", "4a", 0, 0.4957, 0.914], "charge": 0}, "method": {"name": "r²SCAN+rVV10 supercell, relaxed in a fixed cell", "program": "dft", "known_error": "In 25 pure metals the vacancy's energy was 0.3 eV from the measured one on average and up to 1.1 eV off, and five vacancies other than O's in compounds with a gap were 0.2 to 1.1 eV too low; no alloy or metallic compound was checked, and of magnetic compounds only two oxides, whose O vacancies were 0.3 and 0.9 eV too high."}, "notes": ["It is in a supercell of 90 atoms that repeats every 13.2 Å.", "In the compound the chemical potential of Se is at most its element's, and wherever it is lower, the vacancy costs less by as much.", "Only the neutral defect was calculated, though in a crystal with a gap a charged one may cost less.", "An element's sites are numbered in the order in which the structure lists them.", "The values leave out spin–orbit coupling."], "caution": "The crystal's structure or ground state is in some doubt; see the notes after the results.", "structure": {"cell": {"a": 4.325, "b": 19.093, "c": 13.23}, "sites": [["Ba", "4a", 0, 0.1134, 0], ["Ba", "4a", 0, 0.129, 0.3735], ["Bi", "4a", 0, 0.2163, 0.6632], ["In", "4a", 0, 0.442, 0.2438], ["Se", "4a", 0, 0.045, 0.6322], ["Se", "4a", 0, 0.2847, 0.0177], ["Se", "4a", 0, 0.3125, 0.32], ["Se", "4a", 0, 0.3585, 0.6843], ["Se", "4a", 0, 0.4957, 0.914]], "relaxed_in": "r²SCAN+rVV10", "starting_structure": "a measured one from the Crystallography Open Database"}, "values": {"formation_energy_with_its_atom_put_in_its_element_eV": 2.32, "the_same_with_no_atom_moved_eV": 3.06, "element_as": "trigonal Se (space group P3_121)", "change_of_net_moment_muB": 0.0}, "ground_state": {"method": "r²SCAN+rVV10", "program": "dft", "energy_above_hull_meV_per_atom": 0, "magnetic_order": "none"}, "notes_on_the_results": {"notes": ["Of the sites that DFT relaxed, the cheapest is Se5.", "Relaxing moves the nearest atom, In, by 0.66 Å inwards.", "The crystal's gap in r²SCAN+rVV10 is 1.41 eV, and the vacancy leaves no level deep in it, and no free electrons or holes. Its filled levels lie in the valence band or near it, so any electrons that it frees lie that low, which doesn't rule out a deep donor.", "A learned potential (PET-OMat) gave DFT its first guesses, and found no other low minimum by pushing the atoms around this vacancy. From the undistorted crystal, DFT reached the same energy. Also relaxed: Se3 from its first guess, 0.01 eV higher (its largest move is In's 0.61 Å and its shortest new contact is Bi–In at 3.34 Å); Se2, 0.22 eV higher (its largest move is Bi's 0.31 Å and its highest filled level lies about 0.5 eV above the valence band); Se3 from a pushed guess, 0.30 eV higher (its largest move is In's 1.01 Å, its shortest new contact is In–Se at 2.74 Å and its highest filled level lies about 0.5 eV above the valence band); Se1, 0.30 eV higher; Se4, 0.56 eV higher.", "The remaining notes are on the crystal's structure and ground state.", "Spin–orbit coupling narrows the gap in r²SCAN+rVV10 little, if at all. In our tests on such compounds of Pb, Bi or Po, that gap was typically 20 to 30% narrower than HSE06's, which may itself be too wide."]}, "run_times": {"this_property": ["The learned potential PET-OMat, relaxations of a supercell with a vacancy (89 atoms, 5 defect positions): 53 s on 16 vCPUs (AMD EPYC).", "r²SCAN+rVV10 relaxation in a fixed cell, 12 runs (2 k-points): from 23 s (89 atoms, 5 steps) to 1.8 min (89 atoms, 7 steps) on 16 vCPUs, summing to 13 min.", "r²SCAN+rVV10 single point, 29 runs (89 atoms): from 24 s (2 k-points, spin-polarised) to 87 s (8 k-points) on 16 vCPUs, summing to 24 min.", "r²SCAN+rVV10 single point (18 atoms, 40 k-points): 46 s on 4 vCPUs (Intel Xeon).", "Together these used 10 vCPU-hours.", "Its runs, timed or not, include those on the perfect crystal, but not any shared ones behind its element's energy."]}}